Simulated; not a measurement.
{"formula": "Sr4LaSe5", "space_group": "I4/mmm", "property": "Bader charges", "method": {"name": "r²SCAN+rVV10, with Bader's analysis of the density", "program": "our DFT code", "known_error": "In our tests on over 100 crystals, our DFT code's and VASP's mean charges of an element differed by 0.01 e in the median, and by about 0.3 e at most, in perchlorates, where our DFT code's match a calculation with all the electrons."}, "notes": ["A Bader charge is not an oxidation state: in a salt it's usually smaller, and in an alloy it also counts how the atoms share the space.", "Our own script averages the atoms' charges, and gives any maximum of the density on a bond between two like atoms of a non-metal or metalloid to those atoms.", "Electrons between the atoms, as in an electride, count as an atom's unless the density has a maximum there."], "structure": {"cell": {"a": 4.376, "c": 31.07}, "sites": [["Sr", "4e", 0, 0, 0.1998], ["Sr", "4e", 0, 0, 0.4003], ["La", "2a", 0, 0, 0], ["Se", "2b", 0, 0, 0.5], ["Se", "4e", 0, 0, 0.0987], ["Se", "4e", 0, 0, 0.3002]], "relaxed_in": "r²SCAN+rVV10", "starting_structure": "a calculated one, made by putting other elements into a structure from the Materials Project or the Crystallography Open Database and relaxing it with the learned potential PET-OMat"}, "values": {"mean_charges_e": {"Sr": 1.48, "La": 1.63, "Se": -1.51}, "mean_basin_volumes_Å3": {"Sr": 19.3, "La": 24.3, "Se": 39.2}}, "ground_state": {"method": "r²SCAN+rVV10", "program": "our DFT code", "energy_above_hull_meV_per_atom": 22, "magnetic_order": "none"}, "run_times": {"this_property": ["Our DFT code, r²SCAN+rVV10 single point with Bader charges (10 atoms, 288 k-points): 28 s on 4 vCPUs (AMD EPYC)."]}}